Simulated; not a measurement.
{"formula": "BaBi2O4", "space_group": "C2/m", "property": "one free layer's structure and bands, and the energy to peel it off the crystal", "method": {"name": "r²SCAN+rVV10, with HSE06 for the gap that is marked so", "program": "dft", "known_error": "In our tests its exfoliation energies lay within the wide scatter of measurements for three crystals and 35% under the one measurement for a fourth, the gaps of 11 monolayers were on average a fifth narrower than tunnelling spectra give on a substrate (which itself narrows them), and the ionisation energies of three dichalcogenides were within 0.15 eV of the usual values on a substrate, so that with the narrow gaps their affinities came out 0.4 to 0.6 eV too large, while wide-gap BN's ionisation energy was 1.5 eV too small. Those tests were all without HSE06."}, "notes": ["Here k is in the reciprocal vectors of the layer's cell.", "The layer's other figures leave out spin–orbit coupling.", "The layer was relaxed with about 14 Å of vacuum between its images, keeping its symmetry, and wasn't tested for distortions or unstable vibrations. Its cell is converged to about 0.3% by its stress, with any steps made between relaxations in fixed cells.", "The space group and the ground state are the bulk crystal's, as are the sizes of the errors in the later notes, though their warnings about the method hold for the layer too.", "The remaining notes are on the crystal's structure and ground state.", "Without spin–orbit coupling, a wide gap in r²SCAN+rVV10 of an oxide of Bi is typically within about 10% of the measured edge of absorption.", "With spin–orbit coupling a gap in r²SCAN+rVV10 is usually too narrow, so it needn't be nearer the real one than the gap without."], "caution": "Some of these results are doubtful; see the notes after them.", "values": {"exfoliation_energy_meV_per_Å2": 22.0, "exfoliation_energy_meV_per_atom": 42, "layer_band_gap_eV": 3.72, "layer_gap_is_direct": null, "layer_least_direct_gap_eV": 3.75, "layer_least_direct_gap_at": "a point near k = (0.35, 0.5)", "layer_band_gap_hse06_eV": 4.41, "layer_band_gap_with_spin_orbit_eV": 3.41, "layer_ionisation_energy_eV": 5.01, "layer_electron_affinity_eV": 1.29, "layer_magnetic_order": "none", "layer_thickness_between_outermost_nuclei_Å": 7.11, "layer_strain_when_freed_percent": {"least": -1.1, "greatest": -0.3}, "layer_spacing_in_the_crystal_Å": 9.8, "shortest_contact_between_layers_Å": 3.44}, "structure": {"free_layer": {"layer_group_in_its_standard_setting": "p2_1/m11", "cell": {"a": 4.411, "b": 6.012, "gamma": 90.0}, "columns": ["element", "x", "y", "height_Å"], "atoms": [["Ba", 0.25, 0.7704, -0.389], ["Ba", 0.75, 0.2296, 0.389], ["Bi", 0.75, 0.7744, -3.553], ["Bi", 0.25, 0.3208, -2.926], ["Bi", 0.75, 0.6792, 2.926], ["Bi", 0.25, 0.2256, 3.553], ["O", 0.25, 0.6771, -3.223], ["O", 0.75, 0.4355, -2.967], ["O", 0.75, 0.9336, -1.763], ["O", 0.25, 0.3379, -0.91], ["O", 0.75, 0.6621, 0.91], ["O", 0.25, 0.0664, 1.763], ["O", 0.25, 0.5645, 2.967], ["O", 0.75, 0.3229, 3.223]], "relaxed_in": "r²SCAN+rVV10"}, "bulk_crystal": {"cell": {"a": 19.615, "b": 4.425, "c": 6.076, "beta": 91.65}, "sites": [["Ba", "4i", 0.232, 0, 0.2672], ["Bi", "4i", 0.0993, 0, 0.8142], ["Bi", "4i", 0.4296, 0, 0.736], ["O", "4i", 0.0843, 0, 0.165], ["O", "4i", 0.2022, 0, 0.8403], ["O", "4i", 0.3367, 0, 0.5785], ["O", "4i", 0.4033, 0, 0.0739]], "relaxed_in": "r²SCAN+rVV10", "starting_structure": "a calculated one, made by putting other elements into a structure from the Materials Project or the Crystallography Open Database and relaxing it with the learned potential PET-OMat"}}, "ground_state": {"method": "r²SCAN+rVV10", "program": "dft", "energy_above_hull_meV_per_atom": 0, "magnetic_order": "none"}, "notes_on_the_results": {"notes": ["The layer's gap comes out indirect, with its valence top at a point near k = (0.31, 0.25) and its conduction bottom at a point near k = (0.35, 0.5), but by under 0.1 eV, too little for the method to settle.", "In HSE06, by the DFT code, at the same positions and without spin–orbit coupling, the layer's gap is 4.41 eV, direct or nearly so. The crystal's gap in HSE06 is 3.72 eV.", "In the DFT code's r²SCAN+rVV10, the layer's gap is 3.41 eV with spin–orbit coupling and 3.72 eV without.", "The shortest contact between the crystal's layers is Bi–O, which may be partly a chemical bond, unlike those in the van der Waals crystals of our tests.", "The remaining notes are on the crystal's structure and ground state.", "The crystal's relaxation moved far from the starting structure."]}, "run_times": {"this_property": ["r²SCAN+rVV10 single point, 11 runs (14 atoms): from 13 s (60 k-points) to 42 s (20 k-points, cell with vacuum) on 4 vCPUs, summing to 4.2 min.", "r²SCAN+rVV10 single point (14 atoms, 60 k-points): 6 s on 16 vCPUs (AMD EPYC).", "r²SCAN+rVV10 relaxation in a fixed cell, 4 runs (14 atoms, 20 k-points, cell with vacuum): from 32 s to 77 s (both of those: 6 steps) on 16 vCPUs (AMD EPYC), summing to 3.5 min.", "r²SCAN+rVV10 single point with band energies, 6 runs (14 atoms): from 9 s (18 k-points, bands at 28 k-points) to 26 s (20 k-points, bands at 53 k-points, cell with vacuum) on 16 vCPUs (AMD EPYC), summing to 82 s.", "HSE06 single point with band energies, 2 runs (14 atoms, bands at 6 k-points): 70 s (25 k-points) and 1.7 min (15 k-points, cell with vacuum) on 16 vCPUs.", "r²SCAN+rVV10+SOC single point with band energies, 2 runs (14 atoms, 18 k-points, cell with vacuum): 42 s (bands at 15 k-points) and 3.3 min (with a search for the band edges) on 16 vCPUs (AMD EPYC).", "Together these used 3.4 vCPU-hours."]}}